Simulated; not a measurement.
{"formula": "K2ThCl8", "space_group": "C2/m", "property": "relaxed structure and formation energy", "method": {"name": "r²SCAN+rVV10", "program": "our DFT code"}, "notes": ["The values with spin–orbit coupling rest on a further run, with no atom moved. All the others leave it out. In our tests on ThN and ThTe, the coupling raised the formation energy by 0.01 eV per atom in our DFT code, but by 0.06 and 0.03 in VASP.", "The hull is built from a list of measured and predicted phases of these elements, in the same method. Most of those were relaxed by a learned potential and then loosely by DFT, which in a few left the potential's cell as it was.", "In our tests the cohesive energies of Th to Cm missed by up to 1 eV per atom.", "A label such as Cl1 counts that element's sites, in the structure's order.", "The formation energy is relative to bcc K, fcc Th and Cl₂ molecules.", "Our list of phases has no other structure of this formula, so none was compared.", "Thorium has no stable isotope, so this crystal is radioactive.", "The gap of a halide in r²SCAN+rVV10 is typically 25 to 35% too narrow, by our tests."], "structure": {"cell": {"a": 11.21, "b": 9.184, "c": 7.962, "beta": 115.53}, "sites": [["K", "4i", 0.2668, 0, 0.62], ["Th", "2a", 0, 0, 0], ["Cl", "4i", 0.2346, 0, 0.9823], ["Cl", "4i", 0.4266, 0, 0.3661], ["Cl", "8j", 0.0915, 0.1979, 0.2759]], "relaxed_in": "r²SCAN+rVV10", "before_relaxation": {"source": "a calculated one from the Alexandria database", "space_group": "C2/m", "cell": {"a": 12.717, "b": 9.415, "c": 7.813, "beta": 118.13}, "sites": [["K", "4i", 0.2735, 0, 0.6388], ["Th", "2a", 0, 0, 0], ["Cl", "4i", 0.2064, 0, 0.9792], ["Cl", "4i", 0.4235, 0, 0.3693], ["Cl", "8j", 0.0934, 0.1973, 0.2827]]}}, "values": {"formation_energy_eV_per_atom": -2.025, "energy_above_hull_meV_per_atom": 68, "cohesive_energy_eV_per_atom": 3.72, "band_gap_eV": 3.25, "gap_is_direct": true, "least_direct_gap_eV": 3.25, "density_g_per_cm3": 2.67, "volume_Å3_per_atom": 33.62, "magnetic_order": "none", "formation_energy_with_spin_orbit_eV_per_atom": -2.025, "band_gap_with_spin_orbit_eV": 3.24, "least_direct_gap_with_spin_orbit_eV": 3.24, "dimensions_of_bonding": 3, "is_polar": false, "nearest_neighbours_Å": {"Cl–Cl": 2.06, "Th–Cl": 2.69, "K–Cl": 3.06}, "neighbours": {"K": "7 Cl at 3.06 to 3.39 Å", "Th": "6 Cl at 2.69 Å [ThCl₆ octahedron, angles 85 to 95°]", "Cl1": "1 Th at 2.69 Å and 1 K at 3.06 Å", "Cl2": "1 Cl at 2.06 Å and 2 K at 3.23 and 3.39 Å", "Cl3": "1 Th at 2.69 Å and 2 K at 3.13 and 3.17 Å"}, "lowest_mixture_of_other_formulas": [{"formula": "K2ThCl6", "space_group": "P3", "share_of_atoms": 0.818, "formation_energy_eV_per_atom": -2.512, "structure_is_from": "our own calculations"}, {"formula": "Cl2", "space_group": "Cmce", "share_of_atoms": 0.182, "formation_energy_eV_per_atom": -0.207, "structure_is_from": "the Materials Project"}], "energy_above_that_mixture_meV_per_atom": 68}, "notes_on_the_results": {"notes": ["DFT reaches this structure both by itself and after a learned potential has taken the relaxation's first steps. No distortion of lower symmetry was looked for, except any that an order of spins or orbitals brings, so the crystal may be unstable against one.", "No moments survive from a start with parallel spins.", "The band gap is direct, at the zone-boundary point k = (0, 0, 0.5). Here k is in the reciprocal axes of the conventional cell."], "on_the_method": {"known_error": "On compounds with a large volume per atom in our tests, it missed measured formation enthalpies by 0.06 eV per atom and volumes by 1.7% on average. Its competing phases and elements may have used any of our builds. Put on one zero, their energies agreed within 0.13 meV per atom in nine of ten, but about one magnetic run in fifty ended in another state."}}, "run_times": {"relaxation_and_ground_state": ["The learned potential PET-MAD, first guess at the structure, which DFT may not use (11 atoms): 13 s on 4 vCPUs (AMD EPYC).", "Our DFT code, r²SCAN+rVV10 single point, 3 runs (11 atoms): from 5 s (18 k-points) to 16 s (24 k-points, spin-polarised) on 4 vCPUs, summing to 35 s.", "Our DFT code, r²SCAN+rVV10 single point (11 atoms, 100 k-points): 7 s on 16 vCPUs (AMD EPYC).", "Our DFT code, r²SCAN+rVV10 relaxation, 3 runs (11 atoms): from 7 s (36 k-points, 2 steps) to 10 s (18 k-points, 7 steps) on 16 vCPUs (AMD EPYC), summing to 26 s.", "Our DFT code, r²SCAN+rVV10 relaxation (11 atoms, 18 k-points, 2 steps): 10 s on 4 vCPUs (Intel Xeon).", "Our DFT code, r²SCAN+rVV10 single point with band energies (11 atoms, 36 k-points, bands at 62 k-points): 7 s on 16 vCPUs (AMD EPYC).", "Our DFT code, r²SCAN+rVV10 single point with band energies (11 atoms, 36 k-points, bands at 5 k-points): 7 s on 4 vCPUs (AMD EPYC).", "Our DFT code, r²SCAN+rVV10+SOC single point with band energies (11 atoms, 18 k-points, bands at 10 k-points): 10 s on 16 vCPUs (AMD EPYC).", "Together these used 18 vCPU-minutes."]}}